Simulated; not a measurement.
{"formula": "Mn2Ge", "space_group": "I4/mmm", "property": "magnetic ground state among collinear orders", "method": {"name": "r²SCAN", "program": "dft", "known_error": "On metals of V to Ni other than oxides and halides in our tests, it told rightly whether a magnet has a net moment or is an antiferromagnet in 82 of 96, made strong magnets' net moments 14% too large on average, and gave moments to 13 of 22 that have no magnetic order. Its competing phases and elements may have used any of our builds. Put on one zero, their energies agreed within 0.13 meV per atom in nine of ten, but about one magnetic run in fifty ended in another state."}, "notes": ["The moments are spins alone, and a site's is that within a sphere whose radius is about 0.4 of its atom's shortest bond.", "A label such as Mn1 counts that element's sites, in the structure's order.", "Moments that are too large can reverse the polarisation's sign, as they do in iron.", "In our tests r²SCAN made most magnetic metals' net moments too large, a few by over half. A weak moment can be several times too large, and even a large one may not be real.", "r²SCAN's large moments on Mn made several metals' volumes over 5% too large in our tests."], "caution": "Some of these results are doubtful; see the notes after them.", "structure": {"cell": {"a": 3.724, "c": 12.814}, "sites": [["Mn", "4c", 0, 0.5, 0], ["Mn", "4e", 0, 0, 0.1666], ["Ge", "4e", 0, 0, 0.3649]], "relaxed_in": "r²SCAN", "starting_structure": "a calculated one from the Alexandria database"}, "values": {"magnetic_order": "ferrimagnetic", "kind_of_order_is_decided_in_this_method": true, "net_moment_μB_per_formula_unit": 2.76, "magnetisation_T": 0.72, "site_moments_μB": {"Mn1": 2.85, "Mn2": [3.75, -3.78], "Ge": [-0.04, -0.13]}, "spin_polarisation_at_fermi_level_percent": -5, "list_of_orders": [{"order": "the ground state's order (spins opposed in none of the Mn1–Mn1 pairs at 2.65 Å, half of the Mn1–Mn2 pairs at 2.91 Å and all of the Mn2–Mn2 pairs at 3.39 Å)", "energy_meV_per_magnetic_atom": -32}, {"order": "spins opposed in none of the Mn1–Mn1 pairs at 2.65 Å, none of the Mn1–Mn2 pairs at 2.91 Å and all of the Mn2–Mn2 pairs at 3.39 Å", "energy_meV_per_magnetic_atom": -27}, {"order": "spins opposed in none of the Mn1–Mn1 pairs at 2.65 Å, all of the Mn1–Mn2 pairs at 2.91 Å and all of the Mn2–Mn2 pairs at 3.39 Å", "energy_meV_per_magnetic_atom": -3.1}, {"order": "parallel spins", "energy_meV_per_magnetic_atom": 0}, {"order": "spins opposed in all of the Mn1–Mn1 pairs at 2.65 Å, half of the Mn1–Mn2 pairs at 2.91 Å and all of the Mn2–Mn2 pairs at 3.39 Å", "energy_meV_per_magnetic_atom": 7.5}]}, "ground_state": {"method": "r²SCAN", "program": "dft", "energy_above_hull_meV_per_atom": 25}, "notes_on_the_results": {"notes": ["By their coarse meshes of k-points, the list's energies can be several meV off.", "The polarisation is averaged over about 0.1 eV, and is negative since it favours the minority spin.", "Another structure of this formula, one built by analogy with a form of Ni₂Ge, in space group Pnma, lies 11 meV per atom below the crystal.", "Spins are parallel out to 2.63 Å, and opposed in half of the Mn1–Mn2 pairs at 2.83 Å and in all of the Mn2–Mn2 pairs at 3.39 Å.", "This is the lowest state found from 12 collinear starts. The list's distances and energies, per Mn, are from rougher runs with fewer k-points, on the structure relaxed from parallel spins. With the two compared states relaxed and with the full k-points, this state lies 43 meV per Mn below parallel spins. The list leaves out further states, from +22 up.", "In its magnetic order, a distortion shifts atoms by up to 0.02 Å, which is averaged out in the structure that is given."]}}